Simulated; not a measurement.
{"formula": "Na4TeO5", "space_group": "P-1", "property": "spin–orbit splittings at the band edges", "method": {"name": "r²SCAN with spin–orbit coupling", "program": "dft", "known_error": "In our tests on 11 semiconductors with no atom heavier than tellurium, r²SCAN's split-off energies were typically 5% under the measured ones (in Carrier and Wei, arXiv:cond-mat/0403409), while its gaps are usually too narrow, and its spin splittings have had only one test against measurement (Sakano et al., arXiv:1205.3005)."}, "notes": ["The bands, and so the gap, were made self-consistent with spin–orbit coupling, with no atom moved.", "The crystal has an inversion, which with time reversal keeps every level twofold, so no band's spins are split.", "Coordinates of k are in the reciprocal axes of the conventional cell.", "The remaining notes are on the crystal's structure and ground state.", "The gap in r²SCAN is typically 20 to 30% too narrow, by our tests."], "structure": {"cell": {"a": 5.673, "b": 5.7, "c": 8.502, "alpha": 101.64, "beta": 108.89, "gamma": 102.53}, "sites": [["Na", "1a", 0, 0, 0], ["Na", "1g", 0, 0.5, 0.5], ["Na", "2i", 0.1878, 0.4825, 0.9009], ["Na", "2i", 0.1969, 0.0031, 0.4009], ["Na", "2i", 0.3833, 0.5038, 0.3035], ["Te", "2i", 0.4011, 0.9944, 0.7967], ["O", "2i", 0.0659, 0.7771, 0.7603], ["O", "2i", 0.2428, 0.2099, 0.6861], ["O", "2i", 0.2579, 0.7862, 0.1541], ["O", "2i", 0.4096, 0.7752, 0.5979], ["O", "2i", 0.4239, 0.1933, 0.0378]], "relaxed_in": "r²SCAN", "starting_structure": "a measured one from the Crystallography Open Database"}, "values": {"r²SCAN_gap_without_the_coupling_eV": 2.9, "r²SCAN_gap_with_the_coupling_eV": 2.9, "valence_top_at": "near k = (0.33, −0.58, 0.25)", "conduction_bottom_at": "Γ", "valence_spin_splitting_meV": 0, "valence_spin_splitting_coefficient_α_eV_Å": 0, "conduction_spin_splitting_meV": 0, "conduction_spin_splitting_coefficient_α_eV_Å": 0}, "ground_state": {"method": "r²SCAN", "program": "dft", "energy_above_hull_meV_per_atom": 0, "magnetic_order": "none"}, "notes_on_the_results": {"notes": ["Without the coupling, neither edge is a threefold level that lies clear of the other bands, so no split-off energy is given."]}, "run_times": {"this_property": ["r²SCAN+SOC single point with band energies (20 atoms, 48 k-points, with a search for the band edges over many further k-points): 17 s on 16 vCPUs (AMD EPYC)."]}}